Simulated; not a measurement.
{"formula": "LaNi2In", "space_group": "Pmma", "property": "vacancy", "of": {"defect": "Ni vacancy", "site": ["Ni", "2e", 0.25, 0, 0.8941], "charge": 0}, "method": {"name": "r²SCAN supercell, relaxed in a fixed cell", "program": "dft", "known_error": "In 25 pure metals the vacancy's energy was 0.3 eV from the measured one on average and up to 1.1 eV off; no alloy or metallic compound was checked, and of magnetic compounds only two oxides, whose O vacancies were 0.3 and 0.9 eV too high."}, "notes": ["It is in a supercell of 48 atoms that repeats every 9.8 Å.", "In the compound the chemical potential of Ni is at most its element's, and wherever it is lower, the vacancy costs less by as much.", "An element's sites are numbered in the order in which the structure lists them."], "structure": {"cell": {"a": 5.264, "b": 4.108, "c": 7.152}, "sites": [["La", "2e", 0.25, 0, 0.2716], ["Ni", "2b", 0, 0.5, 0], ["Ni", "2e", 0.25, 0, 0.8941], ["In", "2f", 0.25, 0.5, 0.6642]], "relaxed_in": "r²SCAN", "starting_structure": "a calculated one from the Materials Project"}, "values": {"formation_energy_with_its_atom_put_in_its_element_eV": 0.5, "the_same_with_no_atom_moved_eV": 0.88, "element_as": "ferromagnetic fcc Ni (space group Fm-3m)", "change_of_net_moment_muB": 0.0}, "ground_state": {"method": "r²SCAN", "program": "dft", "energy_above_hull_meV_per_atom": 4, "magnetic_order": "none"}, "notes_on_the_results": {"notes": ["Of the sites that DFT relaxed, the cheapest is Ni2.", "Relaxing moves the nearest atoms: 6 Ni by 0.11 Å outwards; 2 In by 0.12 Å inwards; 3 La by up to 0.59 Å inwards.", "A learned potential (PET-OMat) gave DFT its first guesses, and found no other low minimum by pushing the atoms around this vacancy. From the undistorted crystal, DFT reached the same energy. Also relaxed: Ni1, 0.70 eV higher (its largest move is Ni's 0.31 Å). That comparison is only on the relaxation's coarser k-points."]}, "run_times": {"this_property": ["The learned potential PET-OMat, relaxations of a supercell with a vacancy (47 atoms, 2 defect positions): 28 s on 16 vCPUs (AMD EPYC).", "r²SCAN relaxation in a fixed cell, 5 runs (18 k-points): from 47 s (48 atoms, 4 steps) to 57 s (47 atoms, 6 steps) on 16 vCPUs (AMD EPYC), summing to 4.2 min.", "r²SCAN single point, 12 runs: from 27 s (47 atoms, 18 k-points) to 3.3 min (47 atoms, 180 k-points) on 16 vCPUs (AMD EPYC), summing to 14 min.", "r²SCAN single point (8 atoms, 108 k-points): 26 s on 4 vCPUs (AMD EPYC).", "Together these used 5.0 vCPU-hours.", "Its runs, timed or not, include those on the perfect crystal, but not any shared ones behind its element's energy."]}}